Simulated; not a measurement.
{"formula": "MgNbPd6", "space_group": "P4/mmm", "property": "relaxed structure and formation energy", "method": {"name": "r²SCAN", "program": "dft", "known_error": "On alloys and other crystals with few anions or none in our tests, it missed measured formation enthalpies by 0.05 eV per atom and volumes by 1.5% on average. Its competing phases and elements may have used any of our builds. Put on one zero, their energies agreed within 0.13 meV per atom in nine of ten, but about one magnetic run in fifty ended in another state."}, "notes": ["A learned potential took the relaxation's first steps, and DFT finished it. No distortion of lower symmetry was looked for, except any that an order of spins or orbitals brings, so the crystal may be unstable against one.", "The hull is built from a list of measured and predicted phases of these elements, in the same method. Most of those were relaxed by a learned potential and then loosely by DFT, which in a few left the potential's cell as it was.", "In our tests the cohesive energies of 22 transition metals missed by 0.4 eV per atom on average, and a compound carries its elements' errors in proportion.", "The states at the Fermi level are averaged over about 0.1 eV.", "A label such as Pd1 counts that element's sites, in the structure's order.", "The formation energy is relative to hcp Mg, bcc Nb and fcc Pd (ferromagnetic in r²SCAN, unlike the real metal; the moments lower that metal by about 10 meV per Pd atom)."], "structure": {"cell": {"a": 5.584, "c": 3.897}, "sites": [["Mg", "1a", 0, 0, 0], ["Nb", "1c", 0.5, 0.5, 0], ["Pd", "2f", 0, 0.5, 0], ["Pd", "4k", 0.2547, 0.2547, 0.5]], "relaxed_in": "r²SCAN", "before_relaxation": {"source": "a guess, made by putting other elements into another crystal's structure, and relaxing or resizing it with learned potentials", "space_group": "P4/mmm", "cell": {"a": 5.59, "c": 3.898}, "sites": [["Mg", "1a", 0, 0, 0], ["Nb", "1c", 0.5, 0.5, 0], ["Pd", "2f", 0, 0.5, 0], ["Pd", "4k", 0.2548, 0.2548, 0.5]]}}, "values": {"formation_energy_eV_per_atom": -0.524, "energy_above_hull_meV_per_atom": 0, "cohesive_energy_eV_per_atom": 4.62, "band_gap_eV": 0.0, "states_at_fermi_level_per_eV_per_atom": 0.3, "unenhanced_sommerfeld_coefficient_mJ_per_K2_per_mol_of_atoms": 0.7, "density_g_per_cm3": 10.33, "volume_Å3_per_atom": 15.19, "magnetic_order": "none", "dimensions_of_bonding": 3, "is_polar": false, "nearest_neighbours_Å": {"Pd–Pd": 2.74, "Nb–Pd": 2.75, "Mg–Pd": 2.79}, "neighbours": {"Mg": "12 Pd (4 at 2.79 and 8 at 2.80 Å) [cuboctahedron]", "Nb": "12 Pd (8 at 2.75 and 4 at 2.79 Å) [cuboctahedron]", "Pd1": "8 Pd at 2.77 Å, 2 Mg at 2.79 Å and 2 Nb at 2.79 Å [cuboctahedron]", "Pd2": "8 Pd (2 at 2.74, 4 at 2.77 and 2 at 2.84 Å), 2 Nb at 2.75 Å and 2 Mg at 2.80 Å [cuboctahedron]"}, "shortest_distances_of_other_pairs_Å": {"Mg–Mg": 3.9, "Nb–Nb": 3.9, "Mg–Nb": 3.95}, "lowest_mixture_of_other_formulas": [{"formula": "MgPd2", "space_group": "Pnma", "share_of_atoms": 0.375, "formation_energy_eV_per_atom": -0.587, "structure_is_from": "the Materials Project"}, {"formula": "NbPd5", "space_group": "Cmmm", "share_of_atoms": 0.375, "formation_energy_eV_per_atom": -0.357, "structure_is_from": "Alexandria"}, {"formula": "NbPd3", "space_group": "Pmmn", "share_of_atoms": 0.25, "formation_energy_eV_per_atom": -0.442, "structure_is_from": "the Materials Project"}], "energy_above_that_mixture_meV_per_atom": -59}, "notes_on_the_results": {"notes": ["Another structure of this formula, one from OQMD in space group P4/mmm too, lies 5 meV per atom above the crystal, which counts as a tie, and has nearly the same volume.", "The relaxed crystal is itself among the listed phases, one built by analogy with a form of MgPd₆Sb.", "No lower state came from starting with parallel or opposed spins."]}, "run_times": {"relaxation_and_ground_state": ["The learned potential PET-MAD, first guess at the structure, which DFT may not use (8 atoms): 10 s on 4 vCPUs (AMD EPYC).", "r²SCAN single point, 11 runs: from 7 s (8 atoms, 250 k-points, light settings) to 25 s (16 atoms, 160 k-points, spin-polarised, light settings) on 4 vCPUs, summing to 2.5 min.", "r²SCAN single point (16 atoms, 160 k-points, spin-polarised, light settings): 12 s on 16 vCPUs (AMD EPYC).", "r²SCAN relaxation (8 atoms, 300 k-points, 6 steps): 26 s on 4 vCPUs (Intel Xeon).", "r²SCAN relaxation (8 atoms, 784 k-points, 4 steps): 10 s on 16 vCPUs (AMD EPYC).", "r²SCAN single point with band energies (8 atoms, 350 k-points, bands at 194 k-points): 17 s on 4 vCPUs (AMD EPYC).", "Together these used 19 vCPU-minutes."]}}